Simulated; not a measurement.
{"formula": "InSb2Se", "space_group": "C2/m", "property": "phonon spectrum", "method": {"name": "harmonic phonons by finite displacements in r²SCAN+rVV10", "program": "Our DFT code for the forces and phonopy 4.13 for the interpolation, with our own scripts for the force constants and sums", "known_error": "In our tests of r²SCAN, 11 of 136 crystals with a measured structure had an imaginary mode, and in 7 crystals whose lowest mode was at 20i to 73i cm⁻¹, VASP's lay within 9 cm⁻¹ of it."}, "notes": ["The force constants are from frozen waves at 6 distinct wavevectors, on a superlattice that is at least 8 Å across. The softest waves were calculated again with more k-points.", "The electrons are smeared by 0.15 eV, which weakens any anomaly that comes from the Fermi surface.", "The zone's boundary is listed only where a wave doubles the cell.", "In a metal an imaginary mode can depend on the functional: in our test on a compound without moments, one of about 70i cm⁻¹ in r²SCAN was a real 75 in PBEsol.", "The k-points can move a metal's low modes far: in our tests a denser mesh raised one by half in one metal, and made a large imaginary one real in another.", "The dispersion's lines are in the reciprocal axes of the conventional cell, and run from Γ up to the wave that doubles the primitive cell. A point with * is interpolated, which is least sure for the lowest branches, and can make a real mode imaginary. On a superlattice under 10 Å across, a low mode with * can be off by half or more, as one was in our test of HfVGe.", "A negative frequency is an imaginary one.", "Wavevectors q are in the reciprocal axes of the conventional cell.", "The values leave out spin–orbit coupling."], "caution": "Some of these results are doubtful; see the notes after them.", "structure": {"cell": {"a": 14.189, "b": 4.156, "c": 9.958, "beta": 121.7}, "sites": [["In", "4i", 0.1272, 0, 0.3783], ["Sb", "4i", 0.1038, 0, 0.8518], ["Sb", "4i", 0.3851, 0, 0.9432], ["Se", "4i", 0.3334, 0, 0.4295]], "relaxed_in": "r²SCAN+rVV10", "starting_structure": "a calculated one from the Alexandria database"}, "values": {"has_imaginary_modes": true, "most_imaginary_frequency_cm-1": -24, "most_imaginary_at": "q = (1, 0, 1/2)", "highest_frequency_cm-1": 202, "optical_frequencies_at_gamma_cm-1": [27, 36, 46, 48, 53, 66, 75, 86, 114, 139, 151, 160, 160, 162, 164, 173, 174, 181, 182, 189, 202], "frequencies_at_zone_boundary_cm-1": {"q = (1, 0, 1/2)": [-24, 18, 22, 22, 41, 42, 47, 53, 65, 67, 87, 120, 140, 149, 159, 160, 164, 172, 173, 173, 179, 182, 197, 200], "q = (1, 0, 0)": [9, 12, 32, 32, 34, 41, 52, 58, 65, 67, 81, 114, 143, 148, 159, 160, 163, 172, 174, 174, 182, 185, 192, 200], "q = (0, 0, 1/2)": [20, 23, 34, 34, 37, 37, 53, 54, 65, 69, 85, 113, 144, 149, 158, 159, 163, 165, 173, 179, 182, 187, 192, 202], "q = (1/2, 1/2, 0)": [27, 37, 43, 45, 56, 57, 67, 74, 77, 90, 90, 128, 129, 153, 157, 159, 163, 167, 168, 168, 176, 177, 196, 197], "q = (1/2, 1/2, 1/2)": [31, 36, 41, 49, 54, 62, 64, 66, 78, 90, 92, 126, 131, 154, 156, 159, 163, 167, 167, 169, 177, 177, 196, 198]}, "dispersion_cm-1": {"(ζ, 0, 0)": {"ζ = 0": [0, 0, 0, 27, 36, 46, 48, 53, 66, 75, 86, 114, 139, 151, 160, 160, 162, 164, 173, 174, 181, 182, 189, 202], "ζ = 1/4*": [7, 10, 19, 26, 36, 45, 49, 53, 66, 71, 87, 114, 140, 151, 159, 160, 163, 164, 173, 175, 180, 183, 190, 202], "ζ = 1/2*": [12, 18, 19, 33, 40, 42, 50, 53, 66, 66, 85, 115, 142, 149, 159, 160, 163, 168, 173, 175, 180, 184, 191, 201], "ζ = 3/4*": [-5, 20, 27, 29, 38, 44, 51, 56, 65, 66, 82, 114, 143, 148, 159, 160, 163, 171, 174, 174, 182, 185, 191, 200], "ζ = 1": [9, 12, 32, 32, 34, 41, 52, 58, 65, 67, 81, 114, 143, 148, 159, 160, 163, 172, 174, 174, 182, 185, 192, 200]}, "(0, ζ, 0)": {"ζ = 0": [0, 0, 0, 27, 36, 46, 48, 53, 66, 75, 86, 114, 139, 151, 160, 160, 162, 164, 173, 174, 181, 182, 189, 202], "ζ = 1/4*": [23, 27, 28, 31, 47, 56, 60, 68, 73, 81, 94, 116, 137, 147, 162, 164, 164, 165, 169, 174, 175, 175, 191, 200], "ζ = 1/2*": [35, 38, 39, 50, 50, 60, 64, 70, 78, 86, 96, 127, 131, 154, 156, 159, 164, 167, 168, 168, 176, 176, 195, 197], "ζ = 3/4*": [15, 26, 31, 32, 45, 57, 59, 62, 72, 87, 90, 120, 138, 148, 162, 163, 164, 170, 171, 174, 175, 176, 193, 197], "ζ = 1": [9, 12, 32, 32, 34, 41, 52, 58, 65, 67, 81, 114, 143, 148, 159, 160, 163, 172, 174, 174, 182, 185, 192, 200]}, "(0, 0, ζ)": {"ζ = 0": [0, 0, 0, 27, 36, 46, 48, 53, 66, 75, 86, 114, 139, 151, 160, 160, 162, 164, 173, 174, 181, 182, 189, 202], "ζ = 1/8*": [6, 10, 12, 26, 37, 45, 49, 53, 66, 74, 86, 114, 140, 151, 159, 160, 163, 164, 173, 176, 181, 183, 189, 202], "ζ = 1/4*": [12, 19, 23, 26, 37, 43, 51, 54, 66, 72, 85, 113, 142, 150, 159, 160, 163, 164, 173, 178, 181, 185, 188, 202], "ζ = 3/8*": [17, 24, 27, 33, 37, 39, 52, 54, 65, 70, 85, 113, 143, 149, 158, 159, 163, 165, 173, 179, 182, 187, 190, 202], "ζ = 1/2": [20, 23, 34, 34, 37, 37, 53, 54, 65, 69, 85, 113, 144, 149, 158, 159, 163, 165, 173, 179, 182, 187, 192, 202]}}, "density_of_states": {"bin_width_cm-1": 20, "percent_of_modes": [3, 12, 12, 10, 7, 2, 5, 9, 28, 9, 1], "percent_imaginary": 0.6}, "mean_frequency_cm-1": null, "zero_point_energy_meV_per_atom": null, "vibrational_entropy_J_per_K_mol_atoms": null, "isochoric_heat_capacity_J_per_K_mol_atoms": null}, "ground_state": {"method": "r²SCAN+rVV10", "program": "our DFT code", "energy_above_hull_meV_per_atom": 63, "magnetic_order": "none"}, "notes_on_the_results": {"notes": ["There are imaginary modes at 1 of the 6 wavevectors that were calculated. The lowest calculated mode is 24i cm⁻¹ at q = (1, 0, 1/2). It has 39% of its kinetic energy on In, 31% on Sb and 30% on Se, and moves the atoms mostly along a. So the crystal, as calculated, would probably distort at 0 K, unless zero-point motion prevents it. Heat can make such a structure stable, which harmonic phonons can't show.", "The sums over the modes don't count as values, since they need every mode to be real. With every imaginary mode, which is 0.6% of all, taken as a real one of the same size, the sums over the zone give a mean frequency of 114 cm⁻¹, a zero-point energy of 21.1 meV per atom, and at 298 K an entropy of 45.6 and a heat capacity of 24.2 J/(K·mol of atoms). The lowest gap in the spectrum runs from 98 to 113 cm⁻¹.", "It's calculated as a metal, without LO–TO splitting, so if the real crystal has a gap, the top of each band of modes may be too low.", "The remaining notes are on the crystal's structure and ground state.", "The crystal's relaxation moved far from the starting structure.", "The crystal's relaxation began in space group P-1 with 8 atoms in the primitive cell, and ended within 0.03 Å of the higher symmetry of space group C2/m.", "The ground state's bands, in r²SCAN+rVV10, touch or overlap only slightly, and that functional can close a real gap."]}, "run_times": {"this_property": ["Our DFT code, r²SCAN+rVV10 single point, 90 runs: from 15 s (8 atoms, 384 k-points) to 2.4 min (16 atoms, 432 k-points) on 16 vCPUs, summing to 92 min.", "phonopy, phonon spectrum and thermal properties from given force constants (8 atoms): 2 s on 4 vCPUs (Intel Xeon).", "phonopy, phonon density of states from given force constants (8 atoms): 1 s on 4 vCPUs (Intel Xeon).", "phonopy, phonon dispersion from given force constants (8 atoms): 1 s on 4 vCPUs (Intel Xeon).", "Together these used 25 vCPU-hours."]}}